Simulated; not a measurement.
{"formula": "AcInO3", "space_group": "Pnma", "property": "orbital make-up of the electronic states", "method": {"name": "r²SCAN, with Löwdin's projections of the states", "program": "our DFT code", "known_error": "In our tests on 61 crystals, our DFT code and VASP agreed within 0.05 eV on a centre and 1 point on a share nine times in ten, but another choice of orbitals often changes a share by 10 to 60% of itself, and typically moves a centre by 0.1 eV, or by 0.3 for an early metal's d and 0.7 for a metal's p."}, "notes": ["Our DFT code projects the states on free atoms' orbitals, made orthogonal by Löwdin's method, and our own script averages over energy, so counts and shares are approximate.", "A shell's centre is the mean energy of the middle 80% of its filled states, over all its element's atoms, and its marks are the means around their 10% and 90% points. Its count includes its share of the bonds, so a formally empty shell has one too.", "What a shell has below the lowest energy that is counted, as in the 2s bands of N, O and F, is left out, so its count can be short.", "Energies are from the valence-band top, and states are counted down to −12 eV, or −17 for In 5s. A shell may have gaps between its marks, so its centre is a mean and needn't be a level. Weight in a distant band can pull a mark far out, and the centre too.", "The shares of the highest filled and the lowest empty state are means over any states that are degenerate with them. Those within 0.3 eV can differ, since a flatter band nearby can outweigh that state.", "The d shell of Ac is wide enough to take in part of the neighbours' states, so its weight in the filled states can be too high.", "The f shell of Ac is empty in the free atom, so its count is mixed in from other states, and its weight in the filled states depends much on the projection.", "These states are calculated without spin–orbit coupling, which would split In 5p.", "The remaining notes are on the crystal's structure and ground state.", "The gap in r²SCAN is typically 20 to 30% too narrow, by our tests."], "caution": "Some of these results are doubtful; see the notes after them.", "values": {"filled_shells": {"In 5s": {"electrons_per_atom": 0.5, "centre_eV": -4.67, "lower_mark_eV": -5.9, "upper_mark_eV": -2.4}, "In 5p": {"electrons_per_atom": 0.7, "centre_eV": -2.67, "lower_mark_eV": -4.2, "upper_mark_eV": -1.3}, "Ac 6d": {"electrons_per_atom": 1.1, "centre_eV": -2.12, "lower_mark_eV": -4.4, "upper_mark_eV": -0.9}, "Ac 5f": {"electrons_per_atom": 0.4, "centre_eV": -1.87, "lower_mark_eV": -5.1, "upper_mark_eV": -0.5}, "O 2p": {"electrons_per_atom": 4.9, "centre_eV": -1.5, "lower_mark_eV": -3.7, "upper_mark_eV": -0.4}}, "shares_within_0.3_eV_of_the_valence_band_top_percent": {"O 2p": 91, "Ac 6d": 1, "Ac 5f": 1, "the rest": 6}, "shares_within_0.3_eV_of_the_conduction_band_bottom_percent": {"In 5s": 35, "O 2p": 15, "In 5p": 1, "Ac 6d": 1, "Ac 5f": 1, "the rest": 47}, "shares_of_the_highest_filled_state_percent": {"O 2p": 93, "Ac 5f": 1, "the rest": 7}, "shares_of_the_lowest_empty_state_percent": {"In 5s": 35, "O 2p": 13, "the rest": 52}}, "structure": {"cell": {"a": 5.998, "b": 8.363, "c": 5.875}, "sites": [["In", "4a", 0, 0, 0], ["Ac", "4c", 0.0446, 0.25, 0.4888], ["O", "4c", 0.468, 0.25, 0.594], ["O", "8d", 0.2061, 0.5506, 0.7051]], "relaxed_in": "r²SCAN", "starting_structure": "a calculated one from the Open Quantum Materials Database"}, "ground_state": {"method": "r²SCAN", "program": "our DFT code", "energy_above_hull_meV_per_atom": 0, "magnetic_order": "none"}, "notes_on_the_results": {"notes": ["The rest of the states lies in shells that aren't named, such as most elements' outer s, or in no orbital, as between the atoms. At the conduction-band bottom it is so large that the named shells are a poor description. Most metals' empty p shells aren't projected on, so their neighbours' counts and shares take in part of that weight."]}, "run_times": {"this_property": ["Our DFT code, r²SCAN single point with density of states (20 atoms, 75 k-points, 700-point k-mesh for the density of states): 95 s on 16 vCPUs (Intel Xeon)."]}}